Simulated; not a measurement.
{"formula": "CaSn(BO3)2", "space_group": "R-3", "property": "Seebeck coefficient against doping and temperature", "of": {"carriers": "holes"}, "method": {"name": "Boltzmann equation at a constant relaxation time, on r²SCAN's bands with spin–orbit coupling", "program": "The DFT code and BoltzTraP2 26.3.1"}, "notes": ["BoltzTraP2 interpolated the bands from 301 k-points that symmetry leaves distinct, and misses further points near the edges by about 1 meV.", "Each mass is that of one parabolic band with as many holes and the same conductivity or Seebeck coefficient.", "The values without an axis are for grains of all orientations side by side.", "While one sign of carrier conducts, the coefficient depends on how the relaxation time changes with energy, and not on its length. The second set of values has scattering in proportion to the density of states, which in doped crystals missed measurements by more, nearly always falling short, and sometimes had the wrong sign.", "Doping only moves the Fermi level in the static crystal's bands, which is crude at 10²¹ per cm³. Phonon drag and polarons are left out, and whether the crystal can be so doped or so heated isn't calculated.", "The remaining notes are on the crystal's structure and ground state.", "The gap in r²SCAN is typically 20 to 30% too narrow, by our tests."], "caution": "Some of these results are doubtful; see the notes after them.", "values": {"net_doping_per_cm3": [1e+18, 1e+19, 1e+20, 1e+21], "seebeck_coefficient_microvolt_per_K": {"300 K": [766, 568, 371, 180], "600 K": [838, 640, 441, 245], "900 K": [870, 671, 473, 275]}, "seebeck_coefficient_with_scattering_by_density_of_states_microvolt_per_K": {"300 K": [718, 520, 323, 143], "600 K": [820, 622, 424, 233], "900 K": [861, 663, 465, 268]}, "seebeck_coefficient_by_axis_microvolt_per_K": {"a": {"300 K": [768, 570, 373, 183], "600 K": [842, 644, 446, 250], "900 K": [873, 674, 476, 278]}, "c": {"300 K": [752, 554, 356, 160], "600 K": [796, 598, 399, 199], "900 K": [832, 634, 436, 238]}}, "conductivity_over_relaxation_time_1e18_per_ohm_m_s": {"300 K": [0.0085, 0.085, 0.85, 7.9], "600 K": [0.0067, 0.067, 0.66, 6.4], "900 K": [0.0057, 0.057, 0.57, 5.6]}, "conductivity_over_relaxation_time_by_axis_1e18_per_ohm_m_s": {"a": {"300 K": [0.011, 0.11, 1.1, 10], "600 K": [0.0091, 0.091, 0.9, 8.7], "900 K": [0.0079, 0.079, 0.79, 7.8]}, "c": {"300 K": [0.003, 0.03, 0.3, 2.7], "600 K": [0.0019, 0.019, 0.19, 1.7], "900 K": [0.0013, 0.013, 0.13, 1.2]}}, "fermi_level_below_the_valence_band_top_eV": {"300 K": [-0.17, -0.11, -0.05, 0.02], "600 K": [-0.4, -0.28, -0.16, -0.03], "900 K": [-0.64, -0.46, -0.28, -0.09]}, "conductivity_mass_in_electron_masses": {"300 K": [3.3, 3.3, 3.3, 3.6], "600 K": [4.2, 4.2, 4.2, 4.4], "900 K": [4.9, 4.9, 4.9, 5.1]}, "seebeck_mass_in_electron_masses": {"300 K": [8.3, 8.3, 8.3, 8.1], "600 K": [7.2, 7.2, 7.2, 7.0], "900 K": [6.1, 6.1, 6.1, 6.0]}, "highest_power_factor_over_relaxation_time_1e10_W_per_m_K2_s": {"300 K": 25, "600 K": 38, "900 K": 42}, "doping_at_that_power_factor_per_cm3": {"300 K": 1e+21, "600 K": 1e+21, "900 K": 1e+21}, "seebeck_coefficient_at_that_power_factor_microvolt_per_K": {"300 K": 180, "600 K": 245, "900 K": 275}, "gap_of_these_bands_eV": 4.73}, "structure": {"cell": {"a": 4.868, "c": 16.104}, "sites": [["Ca", "3a", 0, 0, 0], ["Sn", "3b", 0, 0, 0.5], ["B", "6c", 0, 0, 0.2396], ["O", "18f", 0.0292, 0.7331, 0.2419]], "relaxed_in": "r²SCAN", "starting_structure": "a measured one from the Crystallography Open Database"}, "ground_state": {"method": "r²SCAN", "program": "dft", "energy_above_hull_meV_per_atom": 0, "magnetic_order": "none"}, "notes_on_the_results": {"notes": ["The bands have a gap of 4.73 eV, against a gap of 4.73 eV without spin–orbit coupling.", "Within 0.3 eV of their top, the valence bands have maxima at the zone-boundary point k = (0.5, 0, 0.5) (3 valleys). Here k is in the reciprocal axes of the conventional cell. Valleys with a barrier of under 15 meV between them count as one.", "The highest power factor is sought among the dopings of 10¹⁷ to 10²¹ per cm³ that give the coefficient the carriers' own sign, and leave the Fermi level within 0.5 eV of the gap. At 300, 600 and 900 K it is still rising at one of those limits."], "on_the_method": {"known_error": "In our only tests with gaps over 1 eV in r²SCAN, on three oxides and TiCoSb, whose gaps reach 2.2 eV, it fell short of all 14 measured coefficients, typically by a third."}}, "run_times": {"this_property": ["r²SCAN+SOC single point with band energies, 2 runs (10 atoms, 98 k-points): 10 s (bands at 74 k-points) and 41 s (bands at 264 k-points) on 16 vCPUs.", "r²SCAN+SOC single point with band energies (10 atoms, 98 k-points, bands at 3 k-points): 9 s on 4 vCPUs (AMD EPYC).", "BoltzTraP2, band interpolation and Boltzmann transport (10 atoms, 8 bands, 301 irreducible k-points): 9 s on 4 vCPUs (Intel Xeon).", "BoltzTraP2, band interpolation and search for valleys (10 atoms, 8 bands, 301 irreducible k-points): 6 s on 4 vCPUs (Intel Xeon).", "Together these used 15 vCPU-minutes."]}}